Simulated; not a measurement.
{"formula": "Ba3MgTa2O9", "space_group": "P-3m1", "property": "the gap in a hybrid that is tuned to an exact condition in this crystal", "method": {"name": "an optimally tuned hybrid, starting from the crystal as relaxed in r²SCAN", "program": "Our DFT code; Quantum ESPRESSO 7.5 and the patched development version 8.0dev_s227 for the tuning; Wannier90 4.0.3", "run_in": "an optimally tuned hybrid with spin–orbit coupling", "in_general": "It is a PBE-based variant of Wing et al.'s hybrid (arXiv:2012.03278). Exact exchange has a share 1/ε∞ at long range. At short range it is tuned until removing an electron from a valence Wannier function costs its level's depth. Elements beyond Ni bring spin–orbit coupling. On 16 simple solids' measured cells, ours missed measured gaps by 0.13 eV on average, 0.4 at worst, allowing for omitted zero-point motion. Quantum ESPRESSO gives the energies, Wannier90 the function, pydefect the images' term and our DFT code the bands. Our own scripts find the share and the function's level and spread, and take spin–orbit coupling and off-mesh edges from a simpler hybrid.", "caveats": ["With r²SCAN's permittivity in place of a hybrid's, this version's gaps lay 0.1 eV under the published method's on average in 16 solids, and 0.3 eV under at most."]}, "notes": ["The crystal as relaxed in r²SCAN was calculated, with no atom moved, in a hybrid based on PBE whose share of exact exchange changes smoothly with the distance between electrons, from one value to another, and is half-way at 1.3 Å. That distance, set by a range parameter of 0.2 per bohr, is held fixed. Quantum ESPRESSO and Wannier90 tuned the share, and our DFT code gave the bands.", "The share at short range was tuned on a Wannier function of the topmost isolated valence bands (27 per formula unit), the one whose mean level was highest in a first trial. Its centre is at O, and its spread is 1.53 Å².", "None of the solids behind this hybrid's stated error has an element beyond Ba, so its error here may be larger."], "values": {"band_gap_by_the_optimally_tuned_hybrid_in_eV": 5.48, "excess_of_the_least_direct_gap_over_the_band_gap_by_the_optimally_tuned_hybrid_in_eV": 0.12, "tuned_share_of_exact_exchange_at_short_range_in_%": 24.7, "spread_of_the_Wannier_function_that_it's_tuned_on_in_Å²": 1.53}, "structure": {"cell": {"a": 5.781, "c": 7.102}, "sites": [["Ba", "1a", 0, 0, 0], ["Ba", "2d", "1/3", "2/3", 0.3363], ["Mg", "1b", 0, 0, 0.5], ["Ta", "2d", "1/3", "2/3", 0.823], ["O", "3e", 0.5, 0, 0], ["O", "6i", 0.1719, 0.8281, 0.6752]], "relaxed_in": "r²SCAN", "starting_structure": "a measured one from the Crystallography Open Database"}, "notes_on_the_results": {"notes": ["At long range the share is 23.5%, the inverse of the electronic permittivity, which by perturbation theory in r²SCAN is 4.25, the mean of the principal values 4.19, 4.29 and 4.29.", "In exact theory, taking an electron out of the highest filled level costs just that level's depth. A solid's bands are too spread out to show whether a hybrid obeys this, so it is asked of the function. In a cell of 45 atoms, with 0.57 eV added for the hole's periodic images, taking the electron out cost 0.07 eV more than the depth at a share of 23%, and 0.17 eV less than the depth at a share of 29%. A straight line through those gives the tuned share, 24.7%. An error of a tenth in the images' term would move that by 1.5 points.", "Band gap in the tuned hybrid, with spin–orbit coupling: 5.48 eV, indirect, from A to Γ. The least direct gap is 5.60 eV, at Γ. Without the coupling the band gap is 5.56 eV."]}, "run_times": {"this_calculation": ["Our DFT code, r²SCAN DFPT permittivity and Born charges with their ground state (15 atoms, 4×4×4 k-mesh, 4×4×4 k-mesh for the field's response in a reduced basis): 48 s on 16 vCPUs (AMD EPYC).", "pydefect, image-charge correction: 1 s on 4 vCPUs (AMD EPYC).", "Our DFT code, PBE-based global hybrid single point with band energies (15 atoms, 36 k-points, bands at 2 k-points): 21 s on 16 vCPUs (AMD EPYC).", "Our DFT code, range-separated hybrid single point (15 atoms, 36 k-points): 11 s on 16 vCPUs (AMD EPYC).", "Our DFT code, r²SCAN+SOC single point with band energies (15 atoms, 36 k-points, with a search for the band edges over many further k-points): 89 s on 16 vCPUs (AMD EPYC).", "Our DFT code, PBE-based global hybrid+SOC single point with band energies (15 atoms, 36 k-points, bands at 1 k-point): 88 s on 16 vCPUs (AMD EPYC)."]}}